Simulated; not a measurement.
{"title": "Sn (adatom) + Si (top layer) → Sn (top layer) + Si (adatom), on Si(001)-2×1, strained by +3.0% in its plane, with its path", "sort": "an adatom's exchange into the top layer", "process": "epitaxy on Si from the vapour, or its doping, pretreatment or contamination", "equation": "Sn (adatom) + Si (top layer) → Sn (top layer) + Si (adatom)", "surface": "Si(001)-2×1, strained by +3.0% in its plane: rows of dimers, eight to a cell. It is clean. Before the step it holds one adatom, in the lowest place that was found outside the top layer. The displaced atom ends wherever the lowest path that was found leaves it, which needn't be its own lowest place.", "series": [{"series": "an adatom's exchange into the top layer, as the dopant changes (crystal: Si; face: (001)-2×1; cover: none; strain: strained by +3.0% in its plane)", "what_changes": "the dopant", "here": "Sn"}, {"series": "an adatom's exchange into the top layer, as the strain changes (dopant: Sn; crystal: Si; face: (001)-2×1; cover: none)", "what_changes": "the strain", "here": "strained by +3.0% in its plane"}], "method": {"slab": "The slab has 7 atomic layers, and was built, before its strain, at the bulk's r²SCAN+rVV10 lattice constants. Its lowest two layers are held, as is the underside's ending of H. The top's reconstruction and cover were chosen, and weren't tested against others. For this record DFT relaxed all but the 64 held atoms of the slab's 145 (SnSi₁₁₂H₃₂), in a periodic cell of 15.84 by 15.84 Å at 90° (2.51 nm²) that is 22.5 Å high.", "dft": "Plane-wave PAW DFT in our DFT code, with a cutoff of 510 eV (around which the plane waves fade out), the single k-point (0.25, 0.25), Gaussian smearing of 0.02 eV and a dipole correction. Structures were converged on r²SCAN+rVV10's own forces, to 0.03 eV/Å unless a doubt says otherwise, by our optimiser, in which a learned potential only chooses the next point. Each energy is then a single point with a search for lower electronic states, magnetic ones included. The values in HSE06-D3(BJ), rev-vdW-DF2 and RPBE are such single points on r²SCAN+rVV10's structures, and not those methods' own minima or saddles. RPBE has no dispersion term, so can put a state that dispersion binds, as it does a large adsorbed molecule, far too high.", "search": "Paths were searched with the potential PET-MAD (PET-MAD-S 1.6, learned from r²SCAN without spin), with D3(BJ) added. It relaxed 48 chains of images to 6 given ends, and found 46 paths, repeats included. 5 of the lowest paths were then tried in DFT. A path, or another reaction altogether, may exist.", "zero_point_terms": "They are harmonic, from the vibrations of 6 atoms at and around the reacting bonds, with all the others held. Each is for r²SCAN+rVV10's own states, and needn't suit a method whose value is between others. ", "warnings": "The optimiser's points go through the program's interface for dynamics, which can warn of a trajectory's energy whenever the search jumps to an unrelated structure. A real change of electronic state at a given structure shows against its single point, and is then listed as a doubt."}, "known_errors": ["This sort of step hasn't been checked against measurements. Where 17 of our saddles' energies from the gas were set against experiments, mostly for small molecules on silicon and metals, r²SCAN+rVV10 was off by 0.38 eV on average (70% of their mean size), and too low in 16. On the same structures the error was 0.30 eV (55%) in rev-vdW-DF2, 0.28 eV (51%) in RPBE.", "In 94 random steps of this kind, a second search with two to four times the tries found a path more than 0.1 eV lower, or one with no barrier, in 6, where barriers averaged 1.0 eV. Six slower ones hadn't ended, and neither search can find a mechanism that wasn't among its routes.", "On our structures, mostly of non-metals, VASP's single points repeated 133 of r²SCAN+rVV10's barriers to 0.008 eV on average (1% of their mean size), and 159 reaction energies to 0.012 eV (1%). A finer k-mesh moved such values by under 0.01 eV on average (under 1%), and by 0.17 eV at most.", "Energies are electronic ones, extrapolated to no smearing, with no zero-point, thermal or entropy terms and no spin–orbit coupling. They hold for this slab and coverage, and the slab's size wasn't varied for this case."], "doubts": ["Some of these results are doubtful; see the notes after them."], "reacting_bonds": {"where_the_product's_search_began": "the Sn adatom takes a top Si atom's place, and pushes it out onto the surface"}, "outcome": "No path for this step was found, so the barrier is unknown. One search ended thus: “The search hadn't ended after 540 DFT calculations.” The surface after the step is the product that the potential put first, relaxed by DFT. The lowest product found is another.", "values": [{"quantity": "barrier", "definition": "No path was found.", "eV": null}, {"quantity": "reaction energy"}, {"quantity": "reaction energy to the lowest product found"}], "notes": ["HSE06-D3(BJ)'s values are less sure, since the program warned of the surface before the step and the surface after the step (dispersion reference change, gap may close)."], "states": {"about": "All of these are r²SCAN+rVV10's, unless a key names another method. An atom's number is its place in the cell, and a bonded neighbour is any atom within about 1.3 times the sum of the covalent radii, which at a saddle can be a mere contact. Energies count from the surface before the step, with any arriving gas far away. Bader's charges are left out where their basins were doubtful, and on a slab with covalent bonds between like atoms, where their signs can mislead. Löwdin's are on another scale, and are too positive by the electrons that their orbitals miss, as their mean shows. Atoms' moments are Hirshfeld's. A slab's gap and edges are those of the whole thin slab at its k-points, surface states and underside included, so they aren't the material's own. Those points omit Γ, so they can overstate even the slab's gap, and serve only to compare states. The dipole is the whole cell's, and is positive where its positive end is on top.", "in_order": [{"state": "the surface before the step", "is": "a minimum", "energy_eV": 0.0, "bonded_neighbours_Å": {"Si11": "Si12 2.35, Si27 2.40, Si23 2.43, Sn145 2.69", "Sn145": "Si11 2.69, Si7 2.70, Si23 2.79"}, "loewdin_charges_e": {"Si11": -0.03, "Sn145": 0.23, "mean of all atoms": 0.04}, "gap_eV": {"r²SCAN+rVV10": 0.37, "HSE06-D3(BJ)": 0.66}, "band_edges_from_the_vacuum_eV": {"r²SCAN+rVV10": {"highest_filled": -4.98, "lowest_empty": -4.61}, "HSE06-D3(BJ)": {"highest_filled": -5.11, "lowest_empty": -4.45}}, "dipole_e_Å": -0.13}, {"state": "the surface after the step", "is": "a minimum", "energy_eV": 0.15, "bonded_neighbours_Å": {"Si11": "Si8 2.38, Si12 2.39, Si24 2.41", "Sn145": "Si23 2.68, Si27 2.68, Si12 2.70"}, "loewdin_charges_e": {"Si11": -0.01, "Sn145": 0.03, "mean of all atoms": 0.04}, "moments_muB": {"cell": 0.0, "Si16": -0.35, "Si15": 0.14}, "gap_eV": {"r²SCAN+rVV10": 0.38, "HSE06-D3(BJ)": 0.56}, "band_edges_from_the_vacuum_eV": {"r²SCAN+rVV10": {"highest_filled": -4.98, "lowest_empty": -4.6}, "HSE06-D3(BJ)": {"highest_filled": -5.03, "lowest_empty": -4.47}}, "dipole_e_Å": -0.18, "other_bonds_since_the_reactants": "Si8–Si11, Si11–Si24, Si12–Sn145 and Si27–Sn145 formed, and Si7–Sn145, Si11–Si23, Si11–Si27 and Si11–Sn145 parted"}]}, "structures": {"about": "Positions in Å of the reacting groups and the atoms that hold them, with the vacuum along +z. The slab is periodic in its plane, so two bonded atoms may be printed a cell apart. The minima and saddles are r²SCAN+rVV10's.", "the surface before the step": "Si7 8.83 4.05 14.70; Si8 11.21 3.98 15.05; Si11 8.71 7.80 14.75; Si12 11.01 7.87 14.28; Si23 8.02 5.92 13.37; Si24 11.81 5.80 13.61; Si27 8.01 9.81 13.64; Sn145 7.41 5.87 16.10", "the surface after the step": "Si7 8.77 3.97 14.27; Si8 11.10 4.14 14.79; Si11 12.39 5.92 15.70; Si12 11.06 7.70 14.83; Si23 7.94 5.99 13.58; Si24 11.84 5.94 13.35; Si27 7.97 9.79 13.64; Sn145 8.43 7.86 15.44"}, "notes_on_the_results": {"doubts": ["The program warned of the lowest product in HSE06-D3(BJ) (dispersion reference change)."]}, "run_times": ["relaxations with the learned potential PET-MAD and D3(BJ), 5 runs (145 atoms): 112 to 271 s each on 8 vCPUs (AMD EPYC, Intel Xeon).", "r²SCAN+rVV10 relaxation in our DFT code, with the learned potential PET-MAD choosing the steps, 11 runs (145 atoms): 61 to 453 s each on 16 vCPUs (AMD EPYC, Intel Xeon).", "r²SCAN+rVV10 single point in our DFT code, with a search for lower electronic states, 11 runs (145 atoms): 211 to 471 s each on 16 vCPUs (AMD EPYC, Intel Xeon).", "search for the step's paths with the learned potential PET-MAD and D3(BJ), 2 runs (145 atoms): 5,305 to 7,969 s each on 16 vCPUs (AMD EPYC, Intel Xeon).", "r²SCAN+rVV10 search for saddles and their ends in our DFT code, with the learned potential PET-MAD choosing the steps, 2 runs (145 atoms): 9,525 to 21,619 s each on 16 vCPUs (AMD EPYC, Intel Xeon).", "search for the lowest product with the learned potential PET-MAD and D3(BJ) (145 atoms): 111 s on 16 vCPUs (AMD EPYC).", "rev-vdW-DF2 single point in our DFT code, with a search for lower electronic states, 3 runs (145 atoms): 107 to 172 s each on 16 vCPUs (AMD EPYC, Intel Xeon).", "RPBE single point in our DFT code, with a search for lower electronic states, 3 runs (145 atoms): 112 to 250 s each on 16 vCPUs (AMD EPYC).", "HSE06-D3(BJ) single point in our DFT code, with a search for lower electronic states (145 atoms): 29 s on one H100.", "HSE06-D3(BJ) single point in our DFT code, with a search for lower electronic states, 2 runs (145 atoms): 26 to 50 s each on one H200.", "r²SCAN+rVV10 force constants by finite differences in our DFT code, 2 runs (145 atoms): 603 to 2,769 s each on 16 vCPUs (AMD EPYC)."]}